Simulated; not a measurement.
{"formula": "GeO2", "space_group": "P3_121", "property": "point defect", "of": {"defect": "Cr on Ge's site"}, "method": {"name": "r²SCAN supercell at one k-point, searched from several starting structures in PBEsol, relaxed in VASP, given its energies by single points in our DFT code, corrected for its size, and set against HSE06's band edges, with VASP's changes of energy in a larger supercell of 162 atoms", "program": "VASP 6.6.1 for the supercells' structures, with our DFT code for their energies, our DFT code for the band edges and the permittivity, and pydefect 0.10.1 for the correction", "known_error": "Twenty-nine levels of Ti to Cu, nearly all in tetrahedral semiconductors, were 0.2 eV from measured ones on average, but both in gaps of over 3.5 eV were 0.8 too high; formation energies were 0.5 eV off for Schottky and Frenkel pairs, nearly all in halides, and a like calculation of neutral oxygen vacancies was 0.8 eV off; those tests had no larger supercell. All those tests but the oxygen vacancies' had VASP's energies for the supercells, and not our DFT code's. The cells weren't relaxed again in our DFT code, which would usually change the energies only slightly. A capture's relaxation and emission peak are more sensitive to that."}, "notes": ["Charges from +2 to −2 were calculated, in a supercell of 72 atoms whose images lie 10.0 Å apart. There, at one mean-value k-point, away from Γ, VASP relaxed 24 defect structures with PBEsol, and then, with r²SCAN, the best at each charge that the defect held. A relaxation stops, often at its first step in the second functional, once it is predicted to gain under 4 meV more in the first or 8 meV in the second, and that gain is counted. One that runs out of steps may have up to 50 meV left. The size correction (after Kumagai and Oba) uses a static permittivity of 5.9 to 6.0 by axis.", "Where Cr has a partly filled d or f shell, its levels are less sure, since r²SCAN misplaces such a shell.", "The remaining notes are on the crystal's structure and ground state.", "A real form can lie above another if it is made at high pressure or temperature. DFT can also misrank two forms, as r²SCAN puts rutile above anatase, and hcp Co above bcc.", "The gap in r²SCAN is typically 20 to 30% too narrow, by our tests."], "caution": "Some of these results are doubtful; see the notes after them.", "values": {"host_band_gap_eV": 5.46, "stable_charges": [2, 1, 0, -1], "transition_levels": [{"charges": "+2/+1", "above_valence_band_eV": 1.42, "below_conduction_band_eV": 4.04}, {"charges": "+1/0", "above_valence_band_eV": 2.52, "below_conduction_band_eV": 2.95}, {"charges": "0/-1", "above_valence_band_eV": 4.88, "below_conduction_band_eV": 0.58}], "formation_energy_with_fermi_level_at_valence_band_top_eV": {"+2": -2.83, "+1": -1.41, "0": 1.1, "-1": 5.99}, "formation_energy_with_fermi_level_in_mid_gap_eV": 1.1, "growth_for_these_energies": {"favours_the_defect": "most", "chemical_potentials_from_elements_at_0_K_eV": {"Cr": -4.44, "Ge": -3.08}, "in_equilibrium_with": ["O₂ gas at 1000 K and 1 bar", "solid Cr₂O₃ from the Materials Project"]}, "unpaired_electrons": {"+2": 0, "+1": 1, "0": 2, "-1": 3}, "capture_of_a_carrier": {"charge_before": 1, "captures": "electron", "zero_phonon_line_eV": 2.95, "relaxation_energy_eV": null, "mean_phonon_energy_meV": null, "huang_rhys_factor": null, "classical_barrier_to_nonradiative_capture_eV": null, "emission_peak_if_radiative_eV": null, "emission_width_at_300_K_eV": null}}, "structure": {"cell": {"a": 4.988, "c": 5.676}, "sites": [["Ge", "3a", 0.4511, 0, "1/3"], ["O", "6c", 0.093, 0.6969, 0.4233]], "relaxed_in": "r²SCAN", "starting_structure": "a measured one from the Crystallography Open Database"}, "ground_state": {"method": "r²SCAN", "program": "our DFT code", "energy_above_hull_meV_per_atom": 58, "magnetic_order": "none"}, "notes_on_the_results": {"notes": ["Aligned by the mean electrostatic potential, HSE06's valence-band top lies 0.86 eV below r²SCAN's, and its conduction-band bottom 0.37 eV above r²SCAN's, whose gap is 4.23 eV with the supercell's settings. Unless it is said below, a deep level stays put while those edges move, so its depth changes by that edge's shift.", "The formation energies and levels are from single points in our DFT code with r²SCAN, at the same k-point, on the structures that VASP relaxed: the perfect cell's and the defect's at charges of +2, +1, 0 and −1. The elements' energies are our DFT code's too, as the chemical potentials are. The structures, the spins, the orbitals that decide which states count, the changes in the larger supercell and the relaxation that follows a capture are VASP's. So are r²SCAN's own gap and band edges above. Any other structure's energy is VASP's, plus the two codes' difference at the nearest of those charges.", "With r²SCAN, VASP also relaxed the states that are stable or nearly so in a larger supercell, of 162 atoms whose images lie 14.3 Å apart, and corrected them likewise. That changed their energies by +0.04 eV at +2, +0.01 eV at +1, 0.00 eV at 0 and −0.01 eV at −1. The results include those changes, while the structures, the relaxation that follows a capture and any other state's energy are the first cell's. Counting from the valence-band top, the first cell alone gave (+2/+1) at 1.44 eV; (+1/0) at 2.54 eV; (0/−1) at 4.88 eV.", "At a charge of +2, it has 4 O at 1.65 Å, where Ge had 4 O at 1.75 Å. At a charge of +1, with one unpaired electron and 92% of the atoms' spin on one Cr, it has 4 O at 1.70 Å, where Ge had 4 O at 1.75 Å. At a charge of 0, with two unpaired electrons and 94% of the atoms' spin on one Cr, it has 4 O at 1.76 Å, where Ge had 4 O at 1.75 Å. At a charge of −1, with three unpaired electrons and 95% of the atoms' spin on one Cr, it has 4 O at 1.86 to 1.88 Å, where Ge had 4 O at 1.75 Å.", "At a charge of +1 the defect can capture an electron from the conduction-band bottom, which frees 2.95 eV. The energy that the atoms then give to phonons is too sensitive to the small forces that were left on the initial structure, so it isn't given, and nor is what follows from it. Any error in HSE06's gap passes into these energies. Transitions within Cr's own d or f shells weren't calculated.", "O₂ is taken as no richer than at 1000 K and 1 bar, and all else is at 0 K. With the Fermi level less than 1.42 eV above the valence-band top its energy is below zero, so it would form until it had pushed the Fermi level back.", "Only the nearest neighbours are listed, so longer bonds may be left out. HSE06 often makes so wide a gap too narrow, by a few tenths of an eV or, in the widest, by over 2 eV, so levels may lie further from one edge or both than is given, and one just inside the true gap may be missed. The edges' error also passes into the formation energies of charged states, and of those with a shallow or localised carrier.", "The remaining notes are on the crystal's structure and ground state.", "The crystal lies 58 meV per atom above another structure of this formula, one from the Materials Project in space group P4_2/mnm."]}, "run_times": {"this_property": ["Our DFT code, r²SCAN single point, 6 runs: from 4 s (9 atoms, 100 k-points) to 86 s (72 atoms, 1 k-point, spin-polarised) on 4 vCPUs, summing to 5.0 min.", "Our DFT code, HSE06 single point with band energies (9 atoms, 4×4×4 k-mesh, bands at 3 k-points): 20 s on 16 vCPUs (AMD EPYC).", "Our DFT code, r²SCAN single point with band energies (9 atoms, 144 k-points, bands at 4 k-points): 5 s on 4 vCPUs (AMD EPYC).", "Our DFT code, r²SCAN DFPT Γ-point phonons, permittivity and Born charges with their ground state (9 atoms, 100 k-points, 100-point k-mesh for the density and further k-points of its own for the field's response): 9 s on 16 vCPUs (AMD EPYC).", "pydefect, finite-size charge corrections, 25 runs: 2 to 3 s each on 4 vCPUs, summing to 57 s.", "Its runs, timed or not, include those on the perfect crystal, and any on an element, but not those behind its hull of competing phases."]}}